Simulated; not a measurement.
{"material": "amorphous SiO₂/largely crystalline HfO₂ with an oxide layer of 50% Be and 50% Mg, at 10.9×10¹⁴ cations/cm²", "family": "thinner and thicker dipole layers between amorphous silica and largely crystalline hafnia", "design": {"dopant": "Be", "codopant": "Mg", "share": 50, "cations": 12}, "added_cations_1e14_per_cm2": {"Be": 5.44, "Mg": 5.44}, "method": "Learned potentials made this structure. NEP89 quenched the two films, and PET-MAD relaxed them, and then, with every mass set to 25 u, melted the middle of the stack at 5000 K, held it at 3200 K for 4.5 ps, cooled it to 1400 K in 9 ps and then to 100 K, and relaxed it. r²SCAN at 500 eV (PAW, Γ point, dipole correction) then relaxed it for up to 12 steps, towards 0.12 eV/Å. Atoms tagged 0 stayed where the potentials put them, and those tagged 2 moved as one body. The undoped stacks' and crystalline oxides' values were calculated beforehand in the DFT code, with the same PAW files. A threshold shift is the vacuum step of a blank, which is the same stack with a layer of HfO₂, less this stack's. The blank's layer has as many cations as this one. What HSE06 adds to the blank is taken from a blank with eight. No cell was tested for whether bonds still join the silica to the hafnia.", "check_against_measurements": "At this dose the method failed its check. With La, Al and Y, mean shifts from the blank were 0.37 V off, where predicting no shift gives 0.29, though the three came out in the measured order. From the stack with no layer, which wasn't the check's zero, they were 0.20 V off. The measured values were interpolated or scaled from other doses, and the other elements and quantities are unchecked at this one. No measured shift was compared for Be. Measured with Mg alone, in other stacks: −0.2 V (Ritzenthaler et al., ICICDT 2015) and −0.5 V (Sato et al., VLSI Symposium 2008), both at unknown doses.", "limits": "There is no silicon channel, gate metal or fixed charge, and the layer was put at the interface by hand. The potentials have no explicit long-range electrostatics. PET-MAD's energies favour large dipoles more than r²SCAN's do, so it probably exaggerates differences between layers. The slab's free faces can set its gap. The melt's height is fixed by an assumed volume for each oxide, which the added thickness mostly repeats.", "note": "This is one small glass. Its step scatters from glass to glass by 0.6 to 1.2 V, depending on the layer, so only the mean of many is a prediction. A state's shares are as the DFT code divides it among the atoms, and another division would give other shares.", "zero_of_the_shifts": "The blank only adds HfO₂ to HfO₂, which should shift nothing, yet its vacuum step lies 0.41 ± 0.05 V from that of the stack with no layer, for an unknown cause. So the zero of these shifts is unsure by about that much, and those from the blank were mostly more negative than the measured ones. This layer's mean shift is negative from the blank and positive from the stack with no layer, so the calculation doesn't show which way it moves a threshold.", "threshold_shift_of_all_cells_V": {"mean": -0.399, "standard_error": 0.084, "cells": 128, "mean_from_the_stack_with_no_layer": 0.011}, "r2SCAN": {"vacuum_step_hafnia_less_silica_eV": -0.823, "slab_gap_eV": 3.674, "highest_filled_state_shares": {"O": 0.95, "Si": 0.02, "Hf": 0.0, "Mg": 0.02, "Be": 0.0}, "lowest_empty_state_shares": {"O": 0.4, "Si": 0.0, "Hf": 0.59, "Mg": 0.0, "Be": 0.0}, "threshold_shift_V": -0.864, "largest_force_left_eV_per_angstrom": 0.08, "dopants": {"Be": {"effective_coordination_number": 3.4, "oxygen_bond_angstrom": 1.595, "share_of_its_oxygens_on_Si": 0.2, "share_of_its_oxygens_on_Hf": 0.8}, "Mg": {"effective_coordination_number": 3.98, "oxygen_bond_angstrom": 1.977, "share_of_its_oxygens_on_Si": 0.37, "share_of_its_oxygens_on_Hf": 0.58}}, "Si_O_Si_bridges": 43, "oxygens_on_one_Si": 10, "O_O_bonds": 0}, "structure_from_the_learned_potentials": {"cell_angstrom": [10.5, 10.5, 29.0], "elements": "O O O O O Si O Si O O O O Si O Si O Si O Si O O O O Si O Si Si Si O Si O O O Si O Si Si O Si Si O O Si O O Si O Si O O O O O O O Si Si O O O O Si O O O O O O Si O O Si O Hf O O O O Hf Hf O O Hf O O Hf O O Hf O Hf O O O O O Hf O Hf O O O O O O O Hf O O O Hf Hf Hf O O Hf O Hf Hf O O O Hf Hf Hf O O O O O O Hf Hf Hf O O Hf O O O O O O Hf Mg O O Be Be O O O O Be O O Mg O Mg Mg O Be Be O O Be Mg Mg", "tags": "000101110101011001100000000101101110000000101101110011000101111110111101122221211211221121212222121122221221211221121212221111222112111211111212111111111111111111111111", "positions_angstrom": [[1.98, 3.914, 8.162], [7.871, 2.614, 8.28], [5.545, 5.747, 6.784], [5.061, 8.031, 10.548], [4.013, 0.08, 6.203], [1.009, 1.43, 12.326], [1.407, 1.179, 10.728], [2.148, 5.645, 11.114], [9.98, 6.447, 5.402], [1.817, 5.585, 12.653], [4.756, 4.007, 8.551], [8.467, 1.272, 10.434], [0.583, 4.335, 8.891], [7.111, 9.582, 10.184], [3.575, 8.226, 11.186], [0.914, 9.46, 9.141], [7.845, 2.907, 6.664], [9.995, 1.859, 12.584], [2.031, 0.02, 9.764], [8.814, 4.104, 6.143], [8.344, 1.584, 5.829], [6.611, 7.559, 8.461], [1.002, 4.284, 5.748], [5.262, 9.753, 6.82], [1.362, 9.98, 6.627], [8.335, 0.04, 6.351], [10.143, 5.045, 6.242], [8.948, 9.159, 13.9], [5.351, 8.254, 6.196], [7.326, 4.613, 11.431], [5.086, 9.384, 14.557], [2.798, 0.661, 8.455], [7.838, 5.859, 12.269], [7.76, 0.084, 11.279], [6.521, 0.778, 12.176], [9.176, 7.733, 6.04], [5.084, 4.227, 6.982], [10.095, 8.07, 7.337], [2.203, 3.553, 6.574], [0.196, 9.522, 7.692], [6.27, 3.27, 6.414], [4.989, 9.603, 8.407], [5.83, 2.264, 12.107], [9.394, 0.018, 7.606], [7.777, 9.417, 15.031], [4.801, 4.086, 10.122], [2.123, 1.965, 6.269], [1.304, 10.14, 14.551], [1.445, 0.902, 15.599], [5.985, 5.059, 10.635], [6.756, 10.362, 6.691], [8.835, 9.25, 5.422], [2.639, 7.046, 10.524], [3.61, 8.056, 12.741], [10.26, 2.956, 9.064], [2.582, 0.539, 6.856], [6.294, 7.138, 6.913], [3.054, 9.659, 10.649], [7.734, 7.048, 6.232], [9.134, 7.578, 13.652], [8.409, 3.979, 10.442], [8.358, 6.179, 13.768], [7.094, 6.463, 14.813], [10.296, 9.576, 14.666], [2.432, 9.027, 14.975], [10.331, 5.324, 7.844], [5.15, 2.59, 10.675], [0.905, 5.077, 10.269], [8.775, 2.633, 9.605], [3.434, 4.517, 10.944], [3.7, 4.014, 6.165], [5.952, 8.717, 9.414], [2.981, 2.911, 17.26], [1.809, 7.341, 22.07], [5.307, 0.658, 23.598], [0.059, 0.971, 21.772], [5.306, 3.465, 23.536], [1.777, 7.955, 19.879], [8.81, 2.09, 22.066], [6.14, 8.19, 15.742], [8.817, 2.081, 19.98], [1.807, 0.658, 23.593], [7.869, 0.526, 16.718], [9.117, 1.508, 15.565], [5.31, 8.718, 23.544], [5.31, 7.342, 22.075], [1.172, 8.998, 17.485], [5.381, 2.314, 19.909], [3.56, 10.006, 23.17], [3.551, 4.544, 19.124], [0.061, 10.008, 23.168], [5.384, 7.53, 19.897], [3.558, 0.972, 21.778], [8.809, 5.905, 23.596], [5.304, 5.904, 23.598], [7.063, 8.75, 21.593], [10.38, 5.188, 16.328], [0.059, 6.224, 21.776], [7.041, 9.141, 19.447], [3.878, 8.048, 17.906], [1.807, 5.904, 23.591], [3.558, 6.225, 21.776], [1.805, 3.465, 23.531], [7.058, 6.226, 21.783], [3.062, 0.418, 18.747], [3.552, 3.494, 21.581], [0.056, 4.754, 23.16], [8.548, 7.554, 19.843], [0.058, 8.745, 21.59], [6.94, 3.4, 12.469], [8.114, 6.035, 18.523], [3.555, 4.755, 23.162], [5.308, 2.09, 22.069], [8.807, 9.866, 18.604], [9.986, 6.859, 17.812], [7.06, 10.008, 23.174], [8.916, 4.5, 19.373], [1.808, 2.09, 22.062], [7.165, 3.153, 19.489], [1.812, 8.716, 23.539], [8.808, 3.466, 23.534], [0.054, 3.496, 21.577], [10.47, 8.396, 19.016], [4.722, 6.102, 18.589], [10.489, 3.098, 19.296], [0.074, 1.747, 17.803], [7.057, 3.499, 21.583], [7.059, 0.975, 21.784], [8.81, 8.717, 23.548], [8.4, 5.089, 16.748], [4.717, 2.211, 13.245], [7.057, 4.755, 23.167], [3.686, 9.209, 19.54], [3.529, 2.481, 19.162], [3.233, 5.741, 17.086], [8.814, 0.659, 23.595], [2.466, 7.629, 16.483], [0.894, 4.493, 17.985], [7.243, 2.278, 17.665], [6.383, 4.991, 19.108], [4.238, 7.242, 15.288], [3.568, 8.748, 21.588], [1.722, 2.358, 19.978], [8.81, 7.344, 22.076], [4.423, 5.236, 15.554], [5.992, 4.168, 15.972], [9.287, 4.98, 14.311], [3.864, 8.452, 14.17], [2.55, 4.454, 17.791], [1.894, 2.494, 13.152], [1.265, 6.316, 15.349], [5.437, 10.142, 19.782], [6.348, 1.356, 15.66], [6.978, 5.369, 16.101], [6.297, 6.573, 17.204], [1.491, 10.498, 13.003], [9.54, 2.952, 14.08], [6.607, 9.295, 17.37], [3.319, 3.613, 12.806], [2.231, 2.769, 15.254], [3.062, 4.454, 14.53], [10.428, 1.97, 16.264], [2.014, 5.54, 14.147], [0.357, 3.363, 15.598], [8.605, 9.82, 12.436], [6.397, 2.743, 16.35], [5.554, 0.622, 14.116], [1.57, 0.48, 17.527]]}, "structure_after_r2SCAN": {"cell_angstrom": [10.5, 10.5, 29.0], "elements": "O O O O O Si O Si O O O O Si O Si O Si O Si O O O O Si O Si Si Si O Si O O O Si O Si Si O Si Si O O Si O O Si O Si O O O O O O O Si Si O O O O Si O O O O O O Si O O Si O Hf O O O O Hf Hf O O Hf O O Hf O O Hf O Hf O O O O O Hf O Hf O O O O O O O Hf O O O Hf Hf Hf O O Hf O Hf Hf O O O Hf Hf Hf O O O O O O Hf Hf Hf O O Hf O O O O O O Hf Mg O O Be Be O O O O Be O O Mg O Mg Mg O Be Be O O Be Mg Mg", "tags": "000101110101011001100000000101101110000000101101110011000101111110111101122221211211221121212222121122221221211221121212221111222112111211111212111111111111111111111111", "positions_angstrom": [[1.98, 3.914, 8.162], [7.871, 2.614, 8.28], [5.545, 5.747, 6.784], [5.102, 8.042, 10.569], [4.013, 0.08, 6.203], [1.003, 1.352, 12.315], [1.435, 1.145, 10.726], [2.181, 5.589, 11.095], [9.98, 6.447, 5.402], [1.862, 5.506, 12.633], [4.756, 4.007, 8.551], [8.502, 1.246, 10.412], [0.583, 4.335, 8.891], [7.141, 9.578, 10.155], [3.592, 8.178, 11.158], [0.914, 9.46, 9.141], [7.845, 2.907, 6.664], [10.008, 1.852, 12.528], [2.045, -0.005, 9.757], [8.814, 4.104, 6.143], [8.344, 1.584, 5.829], [6.611, 7.559, 8.461], [1.002, 4.284, 5.748], [5.262, 9.753, 6.82], [1.362, 9.98, 6.627], [8.335, 0.04, 6.351], [10.143, 5.045, 6.242], [8.933, 9.076, 13.87], [5.351, 8.254, 6.196], [7.317, 4.593, 11.416], [5.036, 9.302, 14.533], [2.798, 0.661, 8.455], [7.832, 5.852, 12.221], [7.799, 0.058, 11.264], [6.572, 0.754, 12.168], [9.176, 7.733, 6.04], [5.084, 4.227, 6.982], [10.095, 8.07, 7.337], [2.203, 3.553, 6.574], [0.196, 9.522, 7.692], [6.27, 3.27, 6.414], [4.989, 9.603, 8.407], [5.869, 2.231, 12.098], [9.394, 0.018, 7.606], [7.728, 9.31, 14.962], [4.814, 4.036, 10.118], [2.123, 1.965, 6.269], [1.255, 10.031, 14.526], [1.399, 0.794, 15.569], [5.964, 5.038, 10.643], [6.756, 10.362, 6.691], [8.835, 9.25, 5.422], [2.72, 6.96, 10.473], [3.572, 8.002, 12.709], [10.26, 2.956, 9.064], [2.582, 0.539, 6.856], [6.294, 7.138, 6.913], [3.06, 9.605, 10.618], [7.734, 7.048, 6.232], [9.146, 7.503, 13.615], [8.396, 3.958, 10.43], [8.358, 6.114, 13.726], [7.083, 6.374, 14.756], [10.252, 9.474, 14.697], [2.394, 8.928, 14.937], [10.331, 5.324, 7.844], [5.228, 2.548, 10.644], [0.905, 5.064, 10.27], [8.782, 2.618, 9.6], [3.427, 4.417, 10.922], [3.7, 4.014, 6.165], [5.965, 8.722, 9.411], [2.963, 2.796, 17.208], [1.779, 7.192, 22.002], [5.277, 0.509, 23.53], [0.029, 0.822, 21.703], [5.276, 3.316, 23.467], [1.753, 7.805, 19.805], [8.78, 1.942, 21.997], [6.096, 8.086, 15.687], [8.781, 1.949, 19.918], [1.777, 0.509, 23.525], [7.855, 0.407, 16.658], [9.083, 1.394, 15.485], [5.28, 8.569, 23.476], [5.28, 7.193, 22.006], [1.136, 8.873, 17.437], [5.355, 2.171, 19.838], [3.53, 9.857, 23.101], [3.522, 4.415, 19.078], [0.031, 9.859, 23.099], [5.355, 7.392, 19.834], [3.528, 0.823, 21.709], [8.779, 5.756, 23.527], [5.274, 5.755, 23.529], [7.033, 8.601, 21.524], [10.352, 5.07, 16.286], [0.029, 6.075, 21.707], [7.021, 9.01, 19.389], [3.857, 7.937, 17.838], [1.777, 5.755, 23.523], [3.528, 6.076, 21.707], [1.775, 3.316, 23.462], [7.028, 6.077, 21.714], [3.029, 0.29, 18.696], [3.522, 3.345, 21.512], [0.026, 4.605, 23.092], [8.526, 7.41, 19.774], [0.028, 8.596, 21.521], [6.954, 3.386, 12.472], [8.07, 5.898, 18.448], [3.525, 4.606, 23.093], [5.278, 1.941, 22.0], [8.791, 9.727, 18.538], [9.957, 6.714, 17.74], [7.03, 9.859, 23.105], [8.884, 4.369, 19.285], [1.778, 1.941, 21.994], [7.132, 3.023, 19.425], [1.782, 8.567, 23.471], [8.778, 3.317, 23.466], [0.024, 3.347, 21.509], [10.439, 8.244, 18.954], [4.684, 5.973, 18.534], [10.458, 2.966, 19.229], [0.018, 1.626, 17.734], [7.027, 3.35, 21.514], [7.029, 0.826, 21.716], [8.78, 8.568, 23.479], [8.367, 4.972, 16.673], [4.733, 2.165, 13.206], [7.027, 4.606, 23.098], [3.66, 9.084, 19.478], [3.498, 2.354, 19.109], [3.207, 5.62, 17.04], [8.784, 0.51, 23.526], [2.435, 7.513, 16.434], [0.879, 4.369, 17.938], [7.233, 2.16, 17.6], [6.346, 4.853, 19.023], [4.186, 7.136, 15.225], [3.538, 8.599, 21.52], [1.683, 2.21, 19.911], [8.78, 7.195, 22.007], [4.41, 5.129, 15.517], [5.984, 4.041, 15.884], [9.276, 4.899, 14.245], [3.817, 8.372, 14.147], [2.527, 4.331, 17.749], [1.946, 2.339, 13.166], [1.234, 6.2, 15.312], [5.415, 9.998, 19.712], [6.322, 1.234, 15.615], [6.95, 5.26, 16.028], [6.232, 6.426, 17.109], [1.382, 10.378, 12.967], [9.496, 2.872, 14.047], [6.593, 9.163, 17.312], [3.295, 3.536, 12.79], [2.216, 2.655, 15.246], [3.032, 4.342, 14.524], [10.405, 1.839, 16.186], [1.999, 5.428, 14.136], [0.325, 3.247, 15.55], [8.638, 9.766, 12.408], [6.391, 2.623, 16.293], [5.5, 0.54, 14.075], [1.519, 0.35, 17.498]]}, "run_times": ["melt and quench of 2 cells with the learned potential PET-MAD, 64 runs (168 atoms): 2,767 to 6,503 s each on 4 vCPUs (AMD EPYC, Intel Xeon).", "r²SCAN relaxation, 128 runs (168 atoms): 121 to 727 s each on 16 vCPUs (AMD EPYC, Intel Xeon).", "HSE06 single point, 4 runs (168 atoms): 395 to 955 s each on 16 vCPUs (AMD EPYC, Intel Xeon)."]}